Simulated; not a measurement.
{"formula": "AgMnO4", "space_group": "P2_1/c", "property": "point defect", "of": {"defect": "interstitial Mn"}, "method": {"name": "HSE06 supercell at one k-point, with the atoms held where r²SCAN left them after a search in PBEsol, and corrected for its size", "program": "VASP 6.6.1, with our DFT code for the band gap and the permittivities, and pydefect 0.10.1 for the correction", "known_error": "This sort of defect wasn't checked systematically, but donors' levels deeper than 0.1 eV were 0.3 eV from measured ones on average, and anion vacancies' 0.5 eV."}, "notes": ["Charges from +3 to −3 were calculated, in a supercell of 96 atoms whose images lie 11.1 Å apart. There, at one mean-value k-point, away from Γ, VASP relaxed 30 defect structures with PBEsol, and then, with r²SCAN, the best at each charge that the defect held. A relaxation stops, often at its first step in the second functional, once it is predicted to gain under 4 meV more in the first or 8 meV in the second, and that gain is counted. One that runs out of steps may have up to 50 meV left. The size correction (after Kumagai and Oba) uses a static permittivity of 9.5 to 12.7 by axis.", "VASP then ran HSE06 on four of the defect's structures and on the perfect cell, with the atoms held. Those are the states that were stable in r²SCAN or might become so, with any other spin that lay lowest in PBEsol but that neither of the two could hold, and the hybrid hasn't tested any other charge. The valence-band top is the perfect cell's highest level, moved by r²SCAN's step from its k-point to the true top, and the gap of 1.4 eV is HSE06's by our DFT code.", "Only its likeliest places were calculated, so a lower one may have been missed.", "The remaining notes are on the crystal's structure and ground state.", "r²SCAN puts Cu's and Ag's filled d levels too high, so such a compound's gap is typically 0.8 to 1.5 eV too narrow, and can close."], "caution": "Some of these results are doubtful; see the notes after them.", "values": {"stable_charges": null, "transition_levels": null}, "structure": {"cell": {"a": 5.568, "b": 8.269, "c": 8.687, "beta": 126.11}, "sites": [["Ag", "4e", 0.0986, 0.0395, 0.343], ["Mn", "4e", 0.3915, 0.6884, 0.6532], ["O", "4e", 0.1973, 0.646, 0.0892], ["O", "4e", 0.23, 0.5612, 0.4826], ["O", "4e", 0.2818, 0.2264, 0.788], ["O", "4e", 0.4212, 0.6152, 0.8369]], "relaxed_in": "r²SCAN", "starting_structure": "a measured one from the Crystallography Open Database"}, "ground_state": {"method": "r²SCAN", "program": "our DFT code", "energy_above_hull_meV_per_atom": 75, "magnetic_order": "none"}, "notes_on_the_results": {"notes": ["Its levels in HSE06 aren't settled, since not every run finished soundly.", "Counting from the valence-band top, the study from r²SCAN's energies, in the same gap, has (+2/+1) at 0.56 eV; (+1/0) at 0.92 eV.", "These further numbers aren't settled. By HSE06's own states, at +2 and 0, (+2/0) lies 0.30 eV above the valence-band top.", "Another form of this crystal is 5 meV per atom lower, so this one may be unstable to a distortion that this supercell can't hold."]}, "run_times": {"this_property": ["Our DFT code, r²SCAN single point (24 atoms, 36 k-points): 14 s on 4 vCPUs (Intel Xeon 6975P-C).", "Our DFT code, HSE06 single point with band energies (24 atoms, 54 k-points, bands at 2 k-points): 3.3 min on 16 vCPUs (AMD EPYC).", "Our DFT code, r²SCAN single point with band energies (24 atoms, 60 k-points, bands at 4 k-points): 20 s on 16 vCPUs (Intel Xeon).", "Our DFT code, r²SCAN DFPT Γ-point phonons, permittivity and Born charges with their ground state (24 atoms, 120 k-points, further k-points of its own for the field's response): 10 min on 16 vCPUs (Intel Xeon).", "pydefect, finite-size charge corrections, 34 runs: 2 to 4 s each on 4 vCPUs, summing to 84 s.", "Its runs, timed or not, include those on the perfect crystal, and the semilocal search for the defect's structures."]}}